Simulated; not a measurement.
{"material": "amorphous Hf₇₁La₂₃Al₆ oxynitride with 36% N", "nominal_atomic_percent": {"Al": 2.33, "Hf": 27.6, "La": 8.94, "N": 22.0, "O": 39.12}, "how_its_cells_were_made": "The learned potential PET-MAD-S 1.6 cooled 6 melts of about 100 atoms (starting temperature 4400 to 4500 K) at 96 to 290 K/ps, with its pressure corrected to DFT's, to 45% of their starting temperature, and then to 300 K in a few ps. VASP, in r²SCAN+rVV10 without spin, then relaxed each glass's atoms and volume at 0 K. Springs kept the hot anions from pairing. So fast a quench leaves more disorder than a real glass has, and the composition may really crystallise or unmix.", "cell": "Number 3 of 6. One cell's values scatter about the glass's.", "atoms_in_the_cell": {"Al": 2, "Hf": 27, "La": 9, "N": 21, "O": 39}, "structure": {"method": "A learned potential's quench, last relaxed in r²SCAN+rVV10 by our DFT code.", "cubic_cell_side_angstrom": 11.114, "positions_angstrom": {"Al": [[0.91, 2.96, 6.8], [9.05, 9.39, 9.04]], "Hf": [[7.02, 9.15, 0.59], [5.46, 6.29, 5.24], [1.11, 0.72, 4.88], [1.36, 7.98, 9.64], [6.14, 0.07, 8.32], [1.23, 10.08, 1.54], [2.8, 1.86, 2.02], [9.13, 1.84, 9.81], [4.12, 2.88, 10.49], [6.71, 1.57, 0.72], [3.86, 1.86, 7.6], [5.09, 6.63, 0.05], [9.77, 9.34, 3.91], [0.18, 8.29, 6.66], [10.53, 4.93, 9.15], [3.5, 9.28, 6.45], [4.09, 9.15, 2.88], [5.24, 4.14, 2.09], [2.46, 4.02, 4.6], [1.04, 2.4, 10.36], [6.64, 9.26, 5.1], [6.24, 8.04, 8.29], [8.61, 6.37, 6.83], [7.35, 6.9, 2.88], [10.61, 5.35, 4.27], [1.46, 7.56, 3.58], [8.05, 3.98, 3.83]], "La": [[9.63, 7.12, 0.8], [4.04, 10.47, 10.73], [10.18, 1.74, 2.12], [1.92, 5.58, 0.94], [1.28, 10.98, 8.29], [5.6, 1.48, 4.59], [8.84, 0.87, 6.37], [6.77, 3.91, 8.45], [3.55, 5.95, 8.0]], "N": [[1.45, 5.55, 3.37], [4.02, 10.76, 7.84], [4.72, 2.12, 1.23], [5.48, 6.42, 9.16], [4.99, 7.85, 6.61], [2.73, 1.6, 9.41], [9.08, 5.84, 2.85], [6.08, 9.45, 9.76], [6.31, 5.17, 3.64], [1.66, 9.68, 10.68], [6.99, 7.03, 0.86], [11.0, 10.93, 3.4], [2.11, 8.14, 7.66], [10.36, 3.46, 10.6], [0.04, 1.41, 6.39], [10.9, 7.53, 4.75], [2.63, 2.35, 6.06], [3.05, 10.9, 2.27], [5.85, 1.67, 7.01], [0.21, 6.4, 10.34], [2.44, 3.39, 0.48]], "O": [[1.52, 2.32, 3.55], [4.31, 3.67, 8.54], [7.43, 2.8, 10.39], [6.63, 5.6, 6.68], [5.49, 1.21, 9.96], [4.13, 5.81, 1.78], [3.78, 5.25, 5.57], [5.28, 4.51, 0.0], [1.68, 10.19, 5.9], [6.81, 9.91, 6.93], [3.01, 6.89, 10.33], [8.83, 9.02, 10.74], [2.43, 8.33, 1.98], [10.95, 0.94, 9.62], [1.06, 1.1, 0.98], [7.1, 2.94, 2.24], [8.67, 0.91, 0.58], [4.87, 8.62, 1.04], [10.77, 9.09, 8.6], [3.98, 3.18, 3.44], [7.96, 10.54, 4.42], [9.99, 9.71, 5.97], [10.6, 6.53, 7.35], [10.01, 3.49, 3.5], [6.22, 10.82, 1.37], [0.73, 4.3, 5.67], [9.01, 4.91, 5.51], [7.64, 2.33, 4.86], [7.73, 7.52, 5.16], [11.08, 8.49, 2.25], [3.05, 8.3, 4.52], [5.64, 7.92, 3.74], [8.65, 5.34, 8.6], [8.29, 8.75, 2.48], [8.78, 2.6, 8.02], [8.26, 8.04, 8.1], [4.87, 10.29, 4.67], [0.93, 3.72, 8.41], [8.39, 11.06, 8.76]]}}, "density": {"method": "The volume that VASP's r²SCAN+rVV10 gave after the learned potential's quench.", "known_error": "It was 4% from the measured density (root mean square) in 45 oxide glasses and dense films.", "g_per_cm3": 8.52}, "thermal_conductivity": {"method": "Calculated by the harmonic theory of Allen and Feldman, in r²SCAN+rVV10 without spin, by our plane-wave PAW DFT code. That relaxed the cell's atoms again at its volume, to 0.003 eV/Å, and found its force constants by perturbation theory, at 500 eV and Γ. They were interpolated to 4×4×4 wavevectors, with the long-ranged forces of the Born charges. A mode's diffusivity sums its couplings to the others by the heat flux, and we gave that sum's delta function a Gaussian's standard deviation of 1.1 meV, which is four spacings of the lower half of the modes. The modes have Bose–Einstein statistics, and the structure is frozen at every temperature. Anharmonicity, the long free paths of sound waves, any electrons' heat and a film's interfaces are left out.", "known_error": "It usually reads low, and it failed its check on films. For about 55 bulk oxide glasses at room temperature, it gave a median 0.8 of the measured value, and 0.65 to 1.1 for eight in ten. About a quarter of those were measured as diffusivities, which we multiplied by our own heat capacities. For 19 oxide and nitride films the median was 0.8 too, but that range was 0.5 to 1.6, and it predicted the changes between one laboratory's films no better than assuming none. In–Zn and In–Ga–Zn oxides read 0.45 to 0.75, and no oxide of Hf or Zr could be checked. Other temperatures are nearly unchecked, and the cold values can be much lower still, as Si₃N₄'s was at 100 K.", "at_300_k_w_per_m_k": 0.726, "along_x_y_and_z_at_300_k_w_per_m_k": [0.776, 0.705, 0.696], "by_temperature_w_per_m_k": {"100 K": 0.379, "150 K": 0.506, "200 K": 0.603, "250 K": 0.674, "300 K": 0.726, "400 K": 0.79, "500 K": 0.826, "600 K": 0.847}}, "dielectric_response": {"method": "Perturbation theory in r²SCAN+rVV10 by our DFT code, on a shifted 2×2×2 mesh, with the ions' part from the harmonic modes at Γ. One soft mode can dominate that part in a cell.", "known_error": "These weren't themselves checked against measurements. In 356 oxide cells both constants were a median 2% above those of a method in VASP, whose static constant erred by about 25% against measured oxides. That one was 1.6 to 1.8 times too high for five of nine films with much La or Zr, and only 0.4 to 0.6 of the four highest measured constants, those of Nb₂O₅, SrTa₂O₆, LaLuO₃ and a bismuth borate.", "electronic_dielectric_constant": 5.24, "static_dielectric_constant": 23.9, "mean_born_charges_e": {"Al": 3.0, "Hf": 4.74, "La": 4.17, "N": -3.25, "O": -2.65}}, "notes_on_the_results": {"remarks": ["1 of the 6 melts showed Bragg peaks at first, and ended amorphous only when cooled again, faster."]}, "run_times": ["r²SCAN+rVV10 relaxation, perturbation theory with a field and Allen–Feldman sums in our DFT code (98 atoms): 1,012 s on 16 vCPUs (AMD EPYC)."]}